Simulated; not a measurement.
{"material": "amorphous TiO₂", "defect": "Nb in place of Ti", "method": "These results are calculated by density functional theory, in the hybrid HSE06 unless a key names another functional. The film is modelled by 6 periodic cells, with no surface, which were chosen from 8 for a low energy and a wide gap. First the learned potential PET-MAD-S 1.6 quenched them from the melt at about 50 K/ps, with springs to keep hot anions from pairing. r²SCAN then aged each by keeping whichever of over 100 local disturbances lowered it, and r²SCAN+rVV10 relaxed it to zero stress. Plain r²SCAN then relaxed its atoms once more. Each site is a random Ti atom of a cell. The film only relaxes about the defect, and isn't melted or annealed with it, so an impurity that was there during growth may be bonded otherwise. Our plane-wave PAW DFT code relaxed each charge at fixed volume and spin, first in r²SCAN (500 eV) from distorted starts and from the neighbouring charges' structures, and then in HSE06 (450 eV) from the best of those, at Γ. Spin–orbit coupling and zero-point motion are left out. Charged cells have Kumagai and Oba's correction, and vertical levels that of Gake et al., both in our own code, with the film's dielectric constants from perturbation theory in r²SCAN, at Γ in one to three of its cells. A carrier that is trapped away from the defect gets a point charge of its own, even in a neutral cell. Where such a neutral has one pair and no spin, the defect's point charge is shifted by the dipole of the ions' moves. With a distant carrier the correction is rough, and can be off by more than the error stated below.", "known_error": "In our tests, mostly on vacancies, H and main-group guests in oxides and nitrides, a site's thermodynamic level in HSE06 moved by 0.05 eV in VASP at the same structures (root mean square), by 0.2 in a cell four times as large, and by 0.2 with 60% more starts, which moved a mean of six sites by 0.1. Most hardly moved, and a few by 1 eV or more. Those starts moved HSE06's vertical levels by 0.4 eV, and formation energies in both HSE06 and r²SCAN by 0.2, apart from two sites in Si₃N₄. Where we compared them, HSE06's gaps of such cells lay from about 1.5 eV under measured ones (SiO₂ and AlN) to about 1 over (Nb₂O₅), so whether a level near an edge is in a real film's gap isn't settled.", "check_against_measurements": "In HSE06, eleven vertical levels in amorphous oxides were 0.9 eV from measured absorption, photoemission and detrapping energies (root mean square), which misses our bar of 0.6, though an absorption also has the attraction that these leave out. The error in a change was 1.2 eV, against 2.1 for predicting none. HSE06's thermodynamic levels in two silicate glasses failed against redox potentials in melts: under 80% of pairs were in order, and changes were worse than predicting none. A melt compensates each charge and these cells don't, and the errors follow the defect's charge, by about 1 eV for each unit.", "definitions": "A level is the Fermi level at which two relaxed charges are equal in energy, whatever barrier lies between them. A vertical level keeps the atoms of its first charge, and has no attraction between electron and hole. Each method's edges are its own highest filled and lowest empty levels of the same cell with nothing added. They can be tail states, and they and the film's own traps can lie on the miscoordinated atoms that a fast quench leaves. U is the level at which a charge gains an electron less that at which it loses one. It is given only at sites where every carrier is on or beside the defect, and the spin on the Nb changes in both steps with no bond between anions made or broken, so its mean needn't be the difference of the mean levels. A carrier counts as spread if under about half of it lies in a sphere of 15 atoms' volume. So small a cell can't hold a shallow, hydrogen-like state. A state with no unpaired electron is spin-restricted. Each method has its own state of each charge, which is the lowest that it found before any correction, except that one with a spread carrier has to be 0.7 eV lower to count, and one with a carrier trapped elsewhere 0.5 eV. Charges that weren't tried can be lower, as the film itself can trap further carriers. A bond is any contact within 0.45 Å of the covalent radii's sum that no third atom bridges at over 80°. But two cations, or two anions, that have two N or O neighbours in common count as bonded only if they share a filled orbital near the gap. Formation energies have the Fermi level at the method's own valence edge, and exchange atoms with bcc Nb and ω-Ti. They leave out what the glass itself gained, where undoing the defect shows a gain. If the Nb held all the change, its formal valence would be the charge plus 4. An atom's spin or share is that in its Voronoi cell. Where a state lists contacts between the film's cations, two that have an N or O neighbour in common appear only if they share a filled orbital near the gap. A real bond can be missing from that list.", "charges_tried": ["+1", "0", "−1"], "site": "5 of 6", "place_angstrom": [7.72, 8.19, 8.07], "bonds_of_the_Ti_that_was_there_in_r2scan": "O at 1.75, O at 1.89, O at 1.92, O at 1.95, O at 1.99 Å", "the_host_cells_atoms_by_number_of_bonds_in_r2scan": {"O": {"2": 16, "3": 49, "4": 7}, "Ti": {"5": 12, "6": 21, "7": 3}}, "structure_before_relaxing_made_from_the_r2scan_host": {"lattice_angstrom": [[10.598, 0.088, -0.123], [0.089, 10.547, -0.091], [-0.128, -0.089, 11.126]], "positions_angstrom": {"O1": [3.13, 9.48, 5.54], "O2": [3.75, 8.34, 9.42], "O3": [0.63, 1.91, 8.08], "O4": [7.34, 2.26, 3.4], "O5": [7.53, 2.37, 9.15], "O6": [6.27, 10.16, 5.37], "O7": [8.81, 9.53, 0.02], "O8": [8.12, 7.13, 4.63], "O9": [8.92, 0.26, 5.01], "O10": [9.63, 1.46, 10.42], "O11": [5.44, 4.07, 9.72], "O12": [1.95, 5.38, 2.14], "O13": [6.67, 7.08, 6.96], "O14": [5.39, 8.2, 3.67], "O15": [3.64, 4.04, 0.66], "O16": [0.79, 0.66, 3.8], "O17": [9.02, 5.43, 6.49], "O18": [6.1, 1.52, 6.97], "O19": [10.34, 7.64, 5.94], "O20": [7.91, 5.31, 10.35], "O21": [2.17, 3.1, 3.22], "O22": [5.11, 6.12, 11.08], "O23": [2.23, 6.89, 5.01], "O24": [5.13, 3.42, 3.04], "O25": [3.52, 4.98, 4.67], "O26": [7.21, 5.79, 2.03], "O27": [8.35, 9.03, 6.47], "O28": [0.64, 10.0, 6.58], "O29": [6.01, 10.56, 2.42], "O30": [3.5, 0.93, 7.66], "O31": [9.66, 4.08, 8.82], "O32": [0.9, 4.98, 6.38], "O33": [2.56, 6.31, 10.87], "O34": [4.18, 6.16, 2.51], "O35": [1.37, 2.35, 0.89], "O36": [4.38, 1.67, 1.07], "O37": [5.25, 1.43, 9.38], "O38": [9.12, 7.21, 8.45], "O39": [0.69, 5.95, 9.11], "O40": [3.6, 5.98, 8.48], "O41": [7.16, 1.04, 0.64], "O42": [3.0, 0.09, 2.86], "O43": [9.89, 7.13, 0.0], "O44": [0.43, 8.78, 4.14], "O45": [6.05, 5.76, 4.3], "O46": [0.76, 10.27, 1.14], "O47": [2.78, 3.23, 9.5], "O48": [1.81, 7.35, 7.38], "O49": [5.58, 9.85, 10.35], "O50": [8.08, 4.43, 4.51], "O51": [7.53, 10.13, 8.44], "O52": [6.28, 7.63, 9.26], "O53": [3.29, 3.84, 7.0], "O54": [4.33, 6.8, 6.23], "O55": [10.52, 4.6, 0.42], "O56": [8.95, 1.49, 7.19], "O57": [2.75, 0.55, 10.2], "O58": [6.61, 8.27, 1.22], "O59": [4.0, 8.55, 0.94], "O60": [9.91, 2.73, 2.27], "O61": [2.97, 8.24, 3.13], "O62": [1.12, 8.0, 1.58], "O63": [0.93, 8.61, 9.83], "O64": [8.27, 8.79, 3.0], "O65": [1.73, 1.91, 5.9], "O66": [6.5, 4.29, 7.0], "O67": [9.08, 0.44, 2.24], "O68": [4.9, 9.3, 7.54], "O69": [9.97, 2.68, 5.0], "O70": [6.81, 3.5, 1.24], "O71": [4.1, 1.34, 4.84], "O72": [-0.13, 4.94, 3.57], "Ti73": [7.53, 0.26, 6.55], "Ti74": [-0.62, 4.42, 5.19], "Ti75": [2.81, 5.58, 6.51], "Ti76": [0.62, 4.04, 2.14], "Ti77": [2.39, 1.54, 4.17], "Ti78": [2.83, 2.16, 11.14], "Ti79": [10.36, 1.41, 0.96], "Ti80": [6.63, 4.93, 0.08], "Ti81": [4.56, 0.14, 6.1], "Ti82": [7.0, 7.32, 3.13], "Ti83": [5.91, 1.85, 1.92], "Ti84": [4.88, 7.5, 7.9], "Ti85": [9.0, 1.65, 3.63], "Ti86": [9.2, 8.66, 4.8], "Ti87": [9.77, 5.48, 10.18], "Ti88": [9.52, 2.36, 8.8], "Ti89": [4.16, 10.36, 9.14], "Ti90": [2.43, 2.4, 7.66], "Ti91": [1.58, 8.54, 5.8], "Ti92": [3.72, 4.79, 10.17], "Ti93": [6.8, 0.66, 9.95], "Ti94": [6.84, 4.29, 3.14], "Ti95": [7.78, 9.87, 1.47], "Ti96": [1.46, 9.57, 2.8], "Ti97": [2.67, 6.98, 1.54], "Ti98": [10.57, 8.75, 0.02], "Ti99": [10.46, 6.39, 7.28], "Ti100": [7.19, 5.58, 5.88], "Ti101": [4.5, 9.42, 2.48], "Ti102": [0.01, 1.09, 6.36], "Ti103": [2.07, 7.3, 9.3], "Ti104": [3.97, 6.92, 4.31], "Ti105": [6.11, 2.94, 8.19], "Ti106": [3.55, 4.41, 2.94], "Ti107": [5.35, 7.99, 10.91], "Nb108": [7.72, 8.19, 8.07]}}, "gap_in_hse06_ev": 4.22, "gap_in_r2scan_ev": 2.98, "levels": [{"charges": "+1/0", "above_valence_edge_in_hse06_ev": 3.82, "below_conduction_edge_in_hse06_ev": 0.4, "above_valence_edge_in_r2scan_ev": 2.86}, {"charges": "0/−1", "above_valence_edge_in_hse06_ev": 3.44, "below_conduction_edge_in_hse06_ev": 0.78, "notes_on_hse06": ["Here a carrier lies mainly on the film's atoms beyond the defect's first neighbours at charge −1, in a trap that the film has anyway or that the defect made."]}, {"charges": "+1/−1", "above_valence_edge_in_hse06_ev": 3.63, "below_conduction_edge_in_hse06_ev": 0.59, "notes_on_hse06": ["Here a carrier lies mainly on the film's atoms beyond the defect's first neighbours at charge −1, in a trap that the film has anyway or that the defect made."]}], "vertical_levels": [{"from_charge": "0", "to_charge": "+1", "above_valence_edge_in_hse06_ev": 2.94, "below_conduction_edge_in_hse06_ev": 1.28}], "states_in_hse06": [{"charge": "+1", "unpaired_electrons": 0, "lowest_of_the_charges_tried_at_fermi_levels": "below 3.63 eV", "formation_energy_in_r2scan_ev": -1.04, "correction_included_in_hse06_ev": 0.13, "bonds_of_the_added_Nb": "O at 1.78, O at 1.90, O at 1.94, O at 1.97, O at 1.98 Å", "other_minima": [{"uncorrected_energy_over_this_in_hse06_ev": 0.32, "unpaired_electrons": 0}], "unpaired_electrons_tried_in_either_method": [0], "starts": {"HSE06": 2, "r²SCAN": 8}, "largest_force_ev_per_angstrom": 0.024, "relaxed_positions_of_atoms_that_moved_over_0.15_angstrom": {"O18": [6.38, 1.76, 6.92], "Ti81": [4.36, -0.03, 6.07]}}, {"charge": "0", "unpaired_electrons": 1, "carriers": "on or beside the defect", "formation_energy_in_r2scan_ev": 1.82, "bonds_of_the_added_Nb": "O at 1.81, O at 1.96, O at 2.00, O at 2.02, O at 2.06 Å", "atoms_with_most_spin": [{"atom": "Nb108", "spin": 0.67}], "other_minima": [{"uncorrected_energy_over_this_in_hse06_ev": -0.27, "unpaired_electrons": 1, "carriers": "some trapped elsewhere in the film"}], "unpaired_electrons_tried_in_either_method": [1], "starts": {"HSE06": 6, "r²SCAN": 11}, "largest_force_ev_per_angstrom": 0.03}, {"charge": "−1", "unpaired_electrons": 2, "carriers": "some trapped elsewhere in the film", "lowest_of_the_charges_tried_at_fermi_levels": "above 3.63 eV", "correction_included_in_hse06_ev": -0.06, "bonds_of_the_added_Nb": "O at 1.77, O at 1.90, O at 1.95, O at 1.97, O at 1.97 Å", "atoms_with_most_spin": [{"atom": "Ti107", "spin": 0.84, "from_the_added_atom_angstrom": 3.7, "bonds": "O at 1.94, O at 1.97, O at 2.00, O at 2.00, O at 2.01, O at 2.25 Å"}, {"atom": "Ti75", "spin": 0.79, "from_the_added_atom_angstrom": 5.8, "bonds": "O at 1.95, O at 2.02, O at 2.07, O at 2.11, O at 2.14, O at 2.24, O at 2.25 Å"}], "other_minima": [{"uncorrected_energy_over_this_in_hse06_ev": 0.14, "unpaired_electrons": 2}, {"uncorrected_energy_over_this_in_hse06_ev": 0.18, "unpaired_electrons": 2}, {"uncorrected_energy_over_this_in_hse06_ev": 0.51, "unpaired_electrons": 0}], "unpaired_electrons_tried_in_either_method": [0, 2], "starts": {"HSE06": 7, "r²SCAN": 15}, "largest_force_ev_per_angstrom": 0.015, "relaxed_positions_of_atoms_that_moved_over_0.15_angstrom": {"O7": [8.76, 9.4, 0.1], "O18": [6.42, 1.77, 6.89], "O37": [5.29, 1.48, 9.22], "O56": [9.06, 1.41, 7.25], "O58": [6.43, 8.38, 1.43], "O66": [6.49, 4.44, 7.03], "Ti81": [4.36, -0.04, 6.07], "Ti91": [1.46, 8.45, 5.8]}}]}